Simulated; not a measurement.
{"formula": "CoNi2Cu2", "space_group": "P-3m1", "property": "Bader charges", "method": {"name": "r²SCAN, with Bader's analysis of the density", "program": "our DFT code", "known_error": "In our tests on over 100 crystals, our DFT code's and VASP's mean charges of an element differed by 0.01 e in the median, and by about 0.3 e at most, in perchlorates, where our DFT code's match a calculation with all the electrons."}, "notes": ["A Bader charge is not an oxidation state: in a salt it's usually smaller, and in an alloy it also counts how the atoms share the space.", "Our own script averages the atoms' charges, and gives any maximum of the density on a bond between two like atoms of a non-metal or metalloid to those atoms.", "Electrons between the atoms, as in an electride, count as an atom's unless the density has a maximum there.", "The remaining notes are on the crystal's structure and ground state.", "r²SCAN puts the magnetic metals Cr, Fe and Co too low in energy beside many of their compounds, so one that has been made can seem unstable, most of all where that element is among its competing phases.", "r²SCAN can give a metal moments that are too large, or that the real one lacks, and can choose the wrong order."], "caution": "The crystal's structure or ground state is in some doubt; see the notes after the results.", "structure": {"cell": {"a": 2.478, "c": 10.25}, "sites": [["Co", "1a", 0, 0, 0], ["Ni", "2d", "1/3", "2/3", 0.1949], ["Cu", "2d", "1/3", "2/3", 0.6024]], "relaxed_in": "r²SCAN", "starting_structure": "a calculated one from the Alexandria database"}, "values": {"mean_charges_e": {"Co": 0.14, "Ni": -0.07, "Cu": 0.0}, "mean_basin_volumes_Å3": {"Co": 10.5, "Ni": 11.0, "Cu": 11.1}}, "ground_state": {"method": "r²SCAN", "program": "our DFT code", "energy_above_hull_meV_per_atom": 36, "magnetic_order": "ferromagnetic", "kind_of_order_is_decided_in_this_method": false}, "notes_on_the_results": {"notes": ["The remaining notes are on the crystal's structure and ground state.", "The magnetic order is undecided, since the lowest states are too close to rank with confidence."]}, "run_times": {"this_property": ["Our DFT code, r²SCAN single point with Bader charges (5 atoms, 1,764 k-points, spin-polarised): 86 s on 4 vCPUs (AMD EPYC)."]}}